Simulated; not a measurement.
{"formula": "DyB2C2", "space_group": "P4/mbm", "property": "optical response and colour of a metal", "method": {"name": "r²SCAN", "program": "our DFT code", "known_error": "In our tests on 21 metals, its reflectance near 633 nm missed the measured one by 4 percentage points in the median, but by 19 to 28 in copper, TiN and AuAl₂, and in an earlier test by 38 in VN."}, "notes": ["The spectrum is that of independent particles, without local fields or spin–orbit coupling. The free electrons' damping isn't calculated, but taken as 0.1 eV. The transitions between bands are smeared by 0.1 eV, and their lifetimes, which would smooth peaks and dips, are left out.", "A reflectance is a flat surface's at normal incidence, and the colour is that of its mirror reflection in daylight. They and ε are means over polarisations. The film is free-standing and has that mean ε, and the sunlight is AM1.5G. The sphere is far smaller than the wavelength, and a value for a range is a mean over photon energy. The dip is the lowest clear local minimum from 390 to 750 nm, and its place is only rough.", "The 4f electrons of Dy are held in the core, so every transition from or to them is missing.", "The lowest plasmon is taken as the first energy at which ε₁ rises through zero with an ε₂ under 2, or under 5 if that zero is sharp. The strongest peak of energy loss can lie far higher.", "The remaining notes are on the crystal's structure and ground state.", "Dy is calculated as trivalent, with its 4f electrons held in the core, so their moment and levels are left out. Its PAW file is pslibrary's, regenerated with an added f projector that was set by agreement with VASP."], "structure": {"cell": {"a": 5.331, "c": 3.563}, "sites": [["Dy", "2a", 0, 0, 0], ["B", "4h", 0.1364, 0.6364, 0.5], ["C", "4h", 0.3378, 0.8378, 0.5]], "relaxed_in": "r²SCAN", "starting_structure": "a measured one from the Crystallography Open Database"}, "values": {"unscreened_plasma_energy_of_free_electrons_eV": 5.3, "polarisation_of_plasmon_and_onset": "none, as they are those of the mean ε", "lowest_plasmon_eV": 1.69, "interband_onset_eV": null, "width_of_clear_window_above_plasmon_eV": 0.0, "reflectance_percent": {"450 nm": 21, "550 nm": 22, "633 nm": 46, "650 nm": 47}, "permittivity_at_633_nm": {"ε1": 0.05, "ε2": 6.4}, "dip_in_reflectance": {"wavelength_nm": 440, "reflectance_percent": 20}, "interband_ε2": {"0.5 eV": 16, "0.75 eV": 15, "1 eV": 4.8, "1.25 eV": 2.3, "1.5 eV": 1.3, "2 eV": 5.6, "3 eV": 4.4, "5 eV": 4.7}, "colour_CIELAB": {"L*": 59, "a*": 19, "b*": 11, "C*": 22}, "sunlight_absorbed_by_an_opaque_piece_percent": 47, "daylight_through_a_10_nm_film_percent": 66, "width_of_hyperbolic_range_eV": 0.14, "absorption_of_a_small_sphere_in_water_um2_per_um3": {"400 to 700 nm": 25, "700 to 1350 nm": 15}, "mean_interband_ε2_from_800_to_2500_nm": 7.8}, "ground_state": {"method": "r²SCAN", "program": "our DFT code", "energy_above_hull_meV_per_atom": 0, "magnetic_order_without_4f_moments": "none"}, "notes_on_the_results": {"notes": ["With the transitions between bands, the lowest plasmon lies at 1.69 eV, where the mean ε₁ rises through zero and ε₂, with the free electrons' part, is 2.8. With such a loss a zero counts only if its width is under a fifth of its energy, and this one's width is 0.24 eV, which depends on the assumed damping. By axis, the lowest plasmons are: 1.55 eV across c and none under 8 eV (a zero at 2.28 eV is too damped) along c.", "Up to 8 eV, the mean ε₂ of the transitions between bands has local peaks of 20 at 0.6 eV, 6.0 at 2.0 eV and 6.7 at 4.3 eV. It is already over 1 at 0.3 eV, the lowest energy that is looked at, so no onset is given. It is over 1 at the plasmon, so no clear window, in which it would stay under 1, opens there.", "At 633 nm, by axis, ε is 1.7 + 8.7i across c and −3.2 + 1.9i along c. Depending on the polarisation, it reflects 36% across c and 65% along c, a contrast of 28 points by the unrounded values.", "Between 0.5 and 5 eV, a small sphere of it in water absorbs with its most prominent peak at 1.42 eV, where its cross-section for each volume is 57 μm² per μm³ and ε is −3.5 + 1.8i for the polarisation that absorbs most. The sphere's plasmon needs ε₁ near −3.5 and a small ε₂.", "From 1.62 eV to 1.76 eV the crystal is hyperbolic: ε₁ is negative for one polarisation and positive for another, and in both larger in size than ε₂. The loss matters least at 1.68 eV, where ε is 3.8 + 2.9i across c and −8.0 + 2.2i along c. Its lower end is set by the positive ε₁, and just beyond it ε is 1.8 + 1.9i across c. Its upper end is set by the positive ε₁, and just beyond it ε is 5.2 + 5.4i across c."]}, "run_times": {"this_property": ["Our DFT code, r²SCAN single point with independent-particle optics (10 atoms, 588 k-points, 45 empty bands): 2.1 min on 4 vCPUs (AMD EPYC)."]}}